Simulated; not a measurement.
{"formula": "Y2Ni6SiB", "space_group": "R-3m", "property": "electric field gradients and quadrupole couplings", "method": {"name": "r²SCAN", "program": "our DFT code", "known_error": "In our tests on 74 crystals, 83 quadrupole couplings of various elements lay typically 10% from the measured ones, and within 25% four times in five, though small ones can be far off."}, "notes": ["The gradients are for atoms at rest. Vzz is the tensor's principal value of largest size. A coupling is the size of eQVzz/h, for the isotope's tabulated quadrupole moment Q (Stone, IAEA, INDC(NDS)-0833, 2021).", "The gradient at Ni is less sure than the known error says. In our repeats of gradients over 0.3 × 10²¹ V/m² that passed our other checks, our DFT code's and VASP's sizes differed by over a quarter at 17 of 48 sites of Ni and 12 of 44 of Ir, against 4% of all others."], "caution": "Some of these results are doubtful; see the notes after them.", "values": {"sites": {"Y": {"Vzz_1e21_V_per_m2": 1.0, "asymmetry": 0.0}, "Ni": {"Vzz_1e21_V_per_m2": -2.04, "asymmetry": 0.87, "isotope": "61Ni", "quadrupole_coupling_size_MHz": 7.99, "highest_NQR_line_MHz": 4.47}, "Si": {"Vzz_1e21_V_per_m2": -4.14, "asymmetry": 0.0}, "B": {"Vzz_1e21_V_per_m2": 0.27, "asymmetry": 0.0, "Vzz_axis": "along c", "isotope": "11B", "quadrupole_coupling_size_MHz": 0.264, "highest_NQR_line_MHz": 0.132}}}, "structure": {"cell": {"a": 5.334, "c": 16.79}, "sites": [["Y", "6c", 0, 0, 0.2797], ["Ni", "18h", 0.1537, 0.8463, 0.1089], ["Si", "3a", 0, 0, 0], ["B", "3b", 0, 0, 0.5]], "relaxed_in": "r²SCAN", "starting_structure": "a calculated one from the Alexandria database"}, "ground_state": {"method": "r²SCAN", "program": "our DFT code", "energy_above_hull_meV_per_atom": 55, "magnetic_order": "none"}, "notes_on_the_results": {"notes": ["By Löwdin's projections, B's p orbital along the axis of Vzz holds 1.01 electrons, and the two across it 1.01 each on average. These counts move charge from anions to cations, so they compare only between sites with like neighbours, and to about 0.03 electron. In our tests an imbalance of under 0.2 electron followed the gradient poorly.", "At Y, Ni and Si, a coarser mesh of k-points may change the gradient by up to a quarter, or by 0.04 × 10²¹ V/m² where it is small.", "Where the asymmetry is near 1, Vzz's sign and axis say little."]}, "run_times": {"this_property": ["Our DFT code, r²SCAN single point with electric field gradients, 2 runs (10 atoms): 11 s (1,600 k-points) and 17 s (2,700 k-points) on 16 vCPUs (AMD EPYC).", "Our DFT code, r²SCAN single point (10 atoms, 675 k-points): 26 s on 4 vCPUs (AMD EPYC).", "Together these used 9.2 vCPU-minutes."]}}